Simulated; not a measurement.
{"formula": "Sc2VGaN", "space_group": "P4/mmm", "property": "electric field gradients and quadrupole couplings", "method": {"name": "r²SCAN", "program": "dft", "known_error": "In our tests on 74 crystals, none a known magnet or with a U, 83 quadrupole couplings lay typically 10% from the measured ones, but small ones can be far off, and in four salts with nearly degenerate d orbitals Fe's Mössbauer splittings were mostly 1.6 to 3 times too large."}, "notes": ["The gradients are for atoms at rest. Vzz is the tensor's principal value of largest size. A coupling is the size of eQVzz/h, for the isotope's tabulated quadrupole moment Q (Stone, IAEA, INDC(NDS)-0833, 2021).", "The gradients are those of the magnetic state, whose order, uneven filling of the orbitals or slight distortion can give a site a gradient or an asymmetry that the structure's symmetry forbids. Where it makes a site's atoms differ, the largest is given. An NQR line leaves out the hyperfine field of that order, which would split it.", "The remaining notes are on the crystal's structure and ground state.", "r²SCAN can give a metal moments that are too large, or that the real one lacks, and can choose the wrong order."], "caution": "Some of these results are doubtful; see the notes after them.", "structure": {"cell": {"a": 4.358, "c": 4.045}, "sites": [["Sc", "2e", 0, 0.5, 0.5], ["V", "1a", 0, 0, 0], ["Ga", "1c", 0.5, 0.5, 0], ["N", "1b", 0, 0, 0.5]], "relaxed_in": "r²SCAN", "starting_structure": "a calculated one from the Alexandria database"}, "values": {"sites": {"Sc": {"Vzz_1e21_V_per_m2": -7.43, "asymmetry": 0.27, "isotope": "45Sc", "quadrupole_coupling_size_MHz": 39.5, "highest_NQR_line_MHz": 8.41}, "V": {"Vzz_1e21_V_per_m2": -11.4, "asymmetry": 0.0, "isotope": "51V", "quadrupole_coupling_size_MHz": 14.3, "highest_NQR_line_MHz": 3.07}, "Ga": {"Vzz_1e21_V_per_m2": -1.09, "asymmetry": 0.0, "Vzz_axis": "along c", "isotope": "69Ga", "quadrupole_coupling_size_MHz": 4.52, "highest_NQR_line_MHz": 2.26}, "N": {"Vzz_1e21_V_per_m2": -0.05, "asymmetry": 0.0, "isotope": "14N", "quadrupole_coupling_size_MHz": 0.025, "highest_NQR_line_MHz": 0.019}}}, "ground_state": {"method": "r²SCAN", "program": "dft", "energy_above_hull_meV_per_atom": 72, "magnetic_order": "antiferromagnetic"}, "notes_on_the_results": {"notes": ["By Löwdin's projections, Ga's p orbital along the axis of Vzz holds 0.96 electrons, and the two across it 0.98 each on average. These counts move charge from anions to cations, so they compare only between sites with like neighbours, and to about 0.03 electron. In our tests an imbalance of under 0.2 electron followed the gradient poorly.", "At Sc, V and N, a coarser mesh of k-points may change the gradient by up to a quarter, or by 0.04 × 10²¹ V/m² where it is small."]}, "run_times": {"this_property": ["r²SCAN single point with electric field gradients, 2 runs (10 atoms, spin-polarised): 14 s (1,210 k-points) and 19 s (2,366 k-points) on 16 vCPUs (AMD EPYC).", "r²SCAN single point (10 atoms, 768 k-points, spin-polarised): 10 s on 16 vCPUs (AMD EPYC).", "Together these used 11 vCPU-minutes."]}}